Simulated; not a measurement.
{"formula": "Cu7Zn2Al2", "space_group": "Imm2", "property": "Bader charges", "method": {"name": "r²SCAN, with Bader's analysis of the density", "program": "our DFT code", "known_error": "In our tests on over 100 crystals, our DFT code's and VASP's mean charges of an element differed by 0.01 e in the median, and by about 0.3 e at most, in perchlorates, where our DFT code's match a calculation with all the electrons."}, "notes": ["Sites are numbered by element in the order of the structure's list, and are given only where an element's atoms differ by 0.05 e or more.", "A Bader charge is not an oxidation state: in a salt it's usually smaller, and in an alloy it also counts how the atoms share the space.", "Our own script averages the atoms' charges, and gives any maximum of the density on a bond between two like atoms of a non-metal or metalloid to those atoms.", "Electrons between the atoms, as in an electride, count as an atom's unless the density has a maximum there."], "structure": {"cell": {"a": 4.087, "b": 10.071, "c": 6.822}, "sites": [["Cu", "2a", 0, 0, 0], ["Cu", "4d", 0, 0.1336, 0.3168], ["Cu", "4d", 0, 0.3564, 0.6109], ["Cu", "4d", 0, 0.3764, 0.2588], ["Zn", "2a", 0, 0, 0.6402], ["Zn", "2b", 0, 0.5, 0.918], ["Al", "4d", 0, 0.2381, 0.9405]], "relaxed_in": "r²SCAN", "starting_structure": "a calculated one from the Alexandria database"}, "values": {"mean_charges_e": {"Cu": -0.45, "Zn": 0.05, "Al": 1.51}, "charges_of_unlike_sites_e": {"Cu1": -0.48, "Cu2": -0.43, "Cu3": -0.49, "Cu4": -0.4, "Zn1": 0.16, "Zn2": -0.06}, "mean_basin_volumes_Å3": {"Cu": 14.1, "Zn": 12.8, "Al": 8.1}}, "ground_state": {"method": "r²SCAN", "program": "our DFT code", "energy_above_hull_meV_per_atom": 78, "magnetic_order": "none"}, "run_times": {"this_property": ["Our DFT code, r²SCAN single point with Bader charges (11 atoms, 640 k-points): 2.1 min on 4 vCPUs (Intel Xeon)."]}}